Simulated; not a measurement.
{"formula": "K2Pu3O8(TeO3)2", "space_group": "P-1", "property": "relaxed structure and formation energy", "method": {"name": "r²SCAN", "program": "dft", "known_error": "On compounds of Pa to Cm in our tests, with or without rVV10, it missed over 50 measured formation enthalpies by 0.07 to 0.08 eV per atom and 147 volumes by 2.2% on average."}, "notes": ["A learned potential took the relaxation's first steps, and DFT finished it. No distortion of lower symmetry was looked for, except any that an order of spins or orbitals brings, so the crystal may be unstable against one.", "The values with spin–orbit coupling rest on a further run, with no atom moved and the spins started along c. All the others leave it out. With Pa to Cm we haven't tested the coupling's effect on the formation energy against measurement, and it can differ much between functionals and between programs.", "The hull is built from a list of measured and predicted phases of these elements, in the same method. Most of those were relaxed by a learned potential and then loosely by DFT, which in a few left the potential's cell as it was.", "In our tests the cohesive energies of Th to Cm missed by up to 1 eV per atom.", "The density takes Pu's mass number as 244.", "A label such as Pu1 counts that element's sites, in the structure's order.", "Our list of phases has no other structure of this formula, so none was compared.", "A partly filled 5f shell has several states in r²SCAN, and a calculation can end in one that is up to 0.1 eV per atom above the lowest, with another gap and another ranking of the magnetic orders.", "The moments on plutonium are the spins alone, without the orbital moment, which opposes the spin and is usually as large or larger. The real moments on plutonium, and their order, may be quite different, or they may vanish.", "Plutonium has no stable isotope, so this crystal is radioactive.", "With spin–orbit coupling a gap in r²SCAN is usually too narrow, so it needn't be nearer the real one than the gap without.", "r²SCAN can choose the wrong magnetic order, or give one to a crystal that really has none."], "caution": "Some of these results are doubtful; see the notes after them.", "values": {"formation_energy_eV_per_atom": -2.236, "energy_above_hull_meV_per_atom": 20, "cohesive_energy_eV_per_atom": 4.89, "band_gap_eV": 1.05, "gap_is_direct": false, "least_direct_gap_eV": 1.06, "density_g_per_cm3": 6.04, "volume_Å3_per_atom": 16.89, "magnetic_order": "ferromagnetic", "kind_of_order_is_decided_in_this_method": false, "net_moment_μB_per_formula_unit": 6.0, "formation_energy_with_spin_orbit_eV_per_atom": -2.282, "band_gap_with_spin_orbit_eV": 0.95, "dimensions_of_bonding": 3, "is_polar": false, "nearest_neighbours_Å": {"Pu–O": 1.77, "Te–O": 1.86, "K–O": 2.75}, "neighbours": {"K": "8 O at 2.75 to 3.12 Å [1 more O at 3.47 Å]", "Pu1": "6 O (2 at 1.79, 2 at 2.19 and 2 at 2.35 Å, the nearest two 180° apart)", "Pu2": "7 O (2 at 1.77 to 1.79 and 5 at 2.26 to 2.45 Å, the nearest two 178° apart) [distorted PuO₇ pentagonal bipyramid]", "Te": "3 O (1 at 1.86 and 2 at 1.88 Å) [TeO₃ trigonal pyramid]", "O1 and O7": "1 Pu at 1.79 Å and 2 K at 2.79 to 2.92 Å", "O2": "1 Te at 1.88 Å and 2 Pu at 2.35 and 2.44 Å", "O3 and O5": "1 Te at 1.86 to 1.88 Å, 1 Pu at 2.28 to 2.45 Å and 1 K at 2.80 to 3.07 Å", "O4": "3 Pu (1 at 2.19, 1 at 2.26 and 1 at 2.33 Å) and 1 K at 3.12 Å", "O6": "1 Pu at 1.77 Å and 1 K at 2.75 Å"}, "shortest_distances_of_other_pairs_Å": {"Pu–Pu": 3.75, "K–Pu": 3.93}, "lowest_mixture_of_other_formulas": [{"formula": "KTe2O6", "space_group": "C2/m", "share_of_atoms": 0.429, "formation_energy_eV_per_atom": -1.263, "structure_is_from": "the Materials Project"}, {"formula": "PuO2", "space_group": "Fm-3m", "share_of_atoms": 0.286, "formation_energy_eV_per_atom": -3.581, "structure_is_from": "the Materials Project"}, {"formula": "K2Pu2O7", "space_group": "P-1", "share_of_atoms": 0.262, "formation_energy_eV_per_atom": -2.639, "structure_is_by_analogy": true}, {"formula": "O2", "space_group": "C2/m", "share_of_atoms": 0.024, "formation_energy_eV_per_atom": -0.028, "structure_is_from": "the Materials Project"}], "energy_above_that_mixture_meV_per_atom": 20}, "structure": {"cell": {"a": 6.962, "b": 6.787, "c": 8.06, "alpha": 102.81, "beta": 100.9, "gamma": 100.39}, "sites": [["K", "2i", 0.2917, 0.6013, 0.1679], ["Pu", "1a", 0, 0, 0], ["Pu", "2i", 0.3991, 0.8319, 0.7696], ["Te", "2i", 0.1537, 0.3135, 0.4745], ["O", "2i", 0.0343, 0.2243, 0.9169], ["O", "2i", 0.038, 0.7875, 0.7417], ["O", "2i", 0.1954, 0.599, 0.4892], ["O", "2i", 0.3172, 0.994, 0.0252], ["O", "2i", 0.3595, 0.2692, 0.363], ["O", "2i", 0.3996, 0.0514, 0.6842], ["O", "2i", 0.3917, 0.606, 0.8493]], "relaxed_in": "r²SCAN", "before_relaxation": {"source": "a guess, made by putting other elements into another crystal's structure, and relaxing or resizing it with learned potentials", "space_group": "P-1", "cell": {"a": 6.935, "b": 7.071, "c": 8.099, "alpha": 106.28, "beta": 101.89, "gamma": 97.48}, "sites": [["K", "2i", 0.299, 0.6109, 0.1748], ["Pu", "1a", 0, 0, 0], ["Pu", "2i", 0.3958, 0.8329, 0.7657], ["Te", "2i", 0.1616, 0.3222, 0.4855], ["O", "2i", 0.0316, 0.2302, 0.9434], ["O", "2i", 0.0357, 0.812, 0.7287], ["O", "2i", 0.1847, 0.5888, 0.4801], ["O", "2i", 0.3143, 0.997, 0.0262], ["O", "2i", 0.3674, 0.2678, 0.3738], ["O", "2i", 0.3934, 0.0425, 0.6826], ["O", "2i", 0.394, 0.6161, 0.8436]]}}, "notes_on_the_results": {"notes": ["Through its 6 O, Pu1 shares edges with 2 Pu, and corners with 2 Pu (Pu–O–Pu 133°) and 2 Te. Through its 7 O, Pu2 shares edges with 2 Pu, and corners with 1 Pu and 3 Te. Through its 3 O, Te shares corners with 4 Pu. That count leaves out K.", "The formation energy is relative to bcc K, distorted δ-Pu (not its usual form, antiferromagnetic in r²SCAN, unlike the real metal), trigonal Te and O₂ molecules.", "The magnetic order is undecided, since the lowest states are too close to rank with confidence.", "The band gap is indirect, from Γ to the zone-boundary point k = (0, 0.5, 0). Both edges of the gap belong to the majority spin. The least direct gap within one spin lies at a point near k = (0, 0.17, 0.13). r²SCAN puts the filled 5f levels of plutonium too high and the empty ones too low, so the real gap may be much wider than r²SCAN's, as it was by 1.5 to 2 eV in our tests of three dioxides. Here k is in the reciprocal axes of the conventional cell."]}, "run_times": {"relaxation_and_ground_state": ["The learned potential PET-OMat, first guess at the structure, which DFT may not use (21 atoms): 9 s on 4 vCPUs (AMD EPYC).", "r²SCAN single point, 44 runs (spin-polarised): from 23 s (21 atoms, 24 k-points, light settings) to 10 min (84 atoms, 8 k-points, light settings) on 16 vCPUs, summing to 63 min.", "r²SCAN single point, 4 runs (21 atoms, 18 k-points, light settings): from 19 s to 1.7 min (spin-polarised) on 4 vCPUs (AMD EPYC), summing to 3.8 min.", "r²SCAN relaxation, 2 runs (spin-polarised): 2.5 min (42 atoms, 18 k-points, 2 steps) and 8.5 min (21 atoms, 60 k-points, 16 steps) on 16 vCPUs.", "r²SCAN single point with band energies, 3 runs (21 atoms, spin-polarised): from 56 s (18 k-points, bands at 20 k-points) to 2.0 min (144 k-points, bands at 124 k-points) on 16 vCPUs, summing to 4.9 min.", "r²SCAN+SOC single point with band energies, 2 runs (21 atoms, 18 k-points): 9.6 min (bands at 20 k-points) and 27 min (with a search for the band edges over many further k-points) on 16 vCPUs (AMD EPYC).", "Together these used 31 vCPU-hours."]}}